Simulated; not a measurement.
{"formula": "CaPd4Zn2Ga", "space_group": "R-3m", "property": "orbital make-up of the electronic states", "method": {"name": "r²SCAN, with Löwdin's projections of the states", "program": "our DFT code", "known_error": "In our tests on 61 crystals, our DFT code and VASP agreed within 0.05 eV on a centre and 1 point on a share nine times in ten, but another choice of orbitals often changes a share by 10 to 60% of itself, and typically moves a centre by 0.1 eV, or by 0.3 for an early metal's d and 0.7 for a metal's p."}, "notes": ["Our DFT code projects the states on free atoms' orbitals, made orthogonal by Löwdin's method, and our own script averages over energy, so counts and shares are approximate.", "A shell's centre is the mean energy of the middle 80% of its filled states, over all its element's atoms, and its marks are the means around their 10% and 90% points. Its count includes its share of the bonds, so a formally empty shell has one too.", "In our tests against measurement (in arXiv:1505.05245 and arXiv:2007.11150), r²SCAN put the d states of Zn and Cd 1.6 to 3.2 eV too high.", "Energies are from the Fermi level, and states are counted down to −12 eV, or −17 for Zn 3d, Ga 4s and Ga 4p. A shell may have gaps between its marks, so its centre is a mean and needn't be a level. Weight in a distant band can pull a mark far out, and the centre too.", "Densities of states are of both spins, and are converged to about 5%, except beside narrow peaks and in dips. Those at the Fermi level are averaged over about 0.1 eV, so beside a steep edge they take in its tail.", "The empty d shell of Ca is projected on for the shares, and not for the counts.", "The d shell of Ca is wide enough to take in part of the neighbours' states, so its weight at the Fermi level can be too high."], "caution": "Some of these results are doubtful; see the notes after them.", "values": {"filled_shells": {"Pd 4d": {"electrons_per_atom": 9.5, "centre_eV": -3.22, "lower_mark_eV": -5.0, "upper_mark_eV": -2.0}, "Zn 3d": {"electrons_per_atom": 10.0, "centre_eV": -7.34, "lower_mark_eV": -7.5, "upper_mark_eV": -6.8}, "Ga 4s": {"electrons_per_atom": 1.2, "centre_eV": -7.21, "lower_mark_eV": -9.2, "upper_mark_eV": -1.5}, "Ga 4p": {"electrons_per_atom": 2.4, "centre_eV": -3.96, "lower_mark_eV": -6.9, "upper_mark_eV": -0.5}}, "states_at_the_fermi_level_per_eV_per_atom": 0.44, "mean_states_per_eV_per_atom_in_ranges_from_the_fermi_level": {"−1.5 to 0 eV": 0.3, "−0.3 to 0 eV": 0.46, "0 to 0.3 eV": 0.37, "0 to 1.5 eV": 0.35}, "shares_at_the_fermi_level_percent": {"Pd 4d": 26, "Ga 4p": 15, "Ca 3d": 9, "Ga 4s": 4, "Zn 3d": 1, "the rest": 45}, "states_at_the_fermi_level_per_eV_per_atom_of_its_element": {"Ca 3d": 0.33, "Pd 4d": 0.23, "Zn 3d": 0.01, "Ga 4s": 0.15, "Ga 4p": 0.53}}, "structure": {"cell": {"a": 4.319, "c": 24.654}, "sites": [["Ca", "3a", 0, 0, 0], ["Pd", "6c", 0, 0, 0.1312], ["Pd", "6c", 0, 0, 0.4012], ["Zn", "6c", 0, 0, 0.2434], ["Ga", "3b", 0, 0, 0.5]], "relaxed_in": "r²SCAN", "starting_structure": "a calculated one from the Alexandria database"}, "ground_state": {"method": "r²SCAN", "program": "our DFT code", "energy_above_hull_meV_per_atom": 109, "magnetic_order": "none"}, "notes_on_the_results": {"notes": ["Within 1.5 eV of the Fermi level the density of states, per eV and atom and averaged over about 0.1 eV, is highest (0.48) at −0.10 eV. Within 1.5 eV of the Fermi level it is lowest (0.20) at −1.40 eV.", "The rest of the states lies in shells that aren't named, such as most elements' outer s, or in no orbital, as between the atoms. At the Fermi level it is so large that the named shells are a poor description. Most metals' empty p shells aren't projected on, so their neighbours' counts and shares take in part of that weight."]}, "run_times": {"this_property": ["Our DFT code, r²SCAN single point with density of states, 2 runs (8 atoms, 10×10×10 k-mesh, 18×18×18 k-mesh for the density of states): 28 to 33 s each on 16 vCPUs (AMD EPYC).", "Of these, the runs added for the analysis of the shells (methods run: r²SCAN) used 7.5 vCPU-minutes.", "Of these, the runs added for the analysis of the Fermi level (methods run: r²SCAN) used 8.8 vCPU-minutes.", "A calculation may also rest on runs that weren't added for it."]}}